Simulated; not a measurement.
{"material": "amorphous SiO₂/largely crystalline HfO₂ with an oxide layer of 75% C and 25% Lu", "family": "dipole layers between amorphous silica and largely crystalline hafnia", "design": {"dopant": "Lu", "codopant": "C", "share": 75}, "added_cations_1e14_per_cm2": {"C": 5.44, "Lu": 1.81}, "method": "Learned potentials made this structure. NEP89 quenched the two films, and PET-MAD relaxed them, and then, with every mass set to 25 u, melted the middle of the stack at 5000 K, held it at 3200 K for 4.5 ps, cooled it to 1400 K in 9 ps and then to 100 K, and relaxed it. r²SCAN at 500 eV (PAW, Γ point, dipole correction) then relaxed it for up to 12 steps, towards 0.12 eV/Å. Atoms tagged 0 stayed where the potentials put them, and those tagged 2 moved as one body. The undoped stacks' and crystalline oxides' values were calculated beforehand in the DFT code, with the same PAW files. A threshold shift is the vacuum step of a blank, which is the same stack with a layer of HfO₂, less this stack's. In trials with C alone, no chain of bonds joined the silica to the hafnia in 12 of 16 cells. The shift of such a cell is that of two separate faces with the oxide between them, and not of a bonded gate stack. About half of the carbon was free CO₂.", "check_against_measurements": "This method missed its check: for six elements, differences between mean shifts were 0.32 V off, where 0.25 was allowed and predicting no change gives 0.44. That supports a large change's direction, and not its size. The other quantities are unchecked. No measured shift was compared for C. No measured shift was compared for Lu.", "limits": "There is no silicon channel, gate metal or fixed charge, and the layer was put at the interface by hand. The potentials have no explicit long-range electrostatics. PET-MAD's energies favour large dipoles more than r²SCAN's do, so it probably exaggerates differences between layers. The slab's free faces can set its gap. The melt's height is fixed by an assumed volume for each oxide, which the added thickness mostly repeats.", "note": "This is one small glass. Its step scatters from glass to glass by 0.6 to 1.2 V, depending on the layer, so only the mean of many is a prediction. A state's shares are as the DFT code divides it among the atoms, and another division would give other shares.", "zero_of_the_shifts": "The blank only adds HfO₂ to HfO₂, which should shift nothing, yet its vacuum step lies 0.26 ± 0.05 V from that of the stack with no layer, for an unknown cause. So the zero of these shifts is unsure by about that much, and those from the blank were mostly more negative than the measured ones.", "threshold_shift_of_all_cells_V": {"mean": -0.466, "standard_error": 0.112, "cells": 119, "mean_from_the_stack_with_no_layer": -0.196}, "r2SCAN": {"vacuum_step_hafnia_less_silica_eV": 0.079, "slab_gap_eV": 3.749, "highest_filled_state_shares": {"Si": 0.0, "O": 0.94, "Hf": 0.03, "C": 0.02, "Lu": 0.01}, "lowest_empty_state_shares": {"Si": 0.32, "O": 0.67, "Hf": 0.0, "C": 0.01, "Lu": 0.0}, "threshold_shift_V": -1.945, "largest_force_left_eV_per_angstrom": 0.173, "dopants": {"C": {"effective_coordination_number": 2.55, "oxygen_bond_angstrom": 1.236, "share_of_its_oxygens_on_Si": 0.12, "share_of_its_oxygens_on_Hf": 0.44}, "Lu": {"effective_coordination_number": 6.0, "oxygen_bond_angstrom": 2.232, "share_of_its_oxygens_on_Si": 0.08, "share_of_its_oxygens_on_Hf": 0.69}}, "Si_O_Si_bridges": 45, "oxygens_on_one_Si": 5, "O_O_bonds": 0}, "structure_from_the_learned_potentials": {"cell_angstrom": [10.5, 10.5, 30.0], "elements": "Si O O O O Si O Si O O O O O O O O Si O O O O Si Si O Si Si Si Si O O O O O O O O O Si O O O Si Si O O O Si O Si Si Si Si O O Si O O O O O O O Si Si O O Si Si O Si O O O O O O O Hf O O O O O O Hf Hf Hf Hf Hf Hf Hf O O Hf Hf Hf Hf Hf Hf Hf Hf Hf Hf O O O O O Hf O O O Hf O O Hf O O O O O O O O O O O O O Hf O O Hf O O O O O Hf O O O O O O O O C O C Lu O O O O O Lu O O O C O O O C C C", "tags": "00000110011001011111111110001000100000011011111001110100100101001111111022111212111212111222212111111221221221112122111222122212221122221112211211111111111111111111111", "positions_angstrom": [[9.438, 1.567, 7.352], [3.667, 6.087, 7.512], [10.252, 8.343, 5.732], [7.912, 2.169, 7.505], [0.241, 3.894, 8.633], [9.994, 8.406, 12.264], [4.259, 6.266, 14.571], [0.986, 3.529, 7.26], [6.335, 0.138, 7.267], [7.085, 5.61, 11.27], [4.602, 1.813, 11.285], [3.45, 8.221, 9.035], [4.907, 9.695, 5.375], [1.963, 2.085, 10.194], [9.073, 8.654, 8.231], [0.797, 4.862, 13.096], [9.948, 5.53, 13.716], [7.316, 0.72, 11.105], [1.058, 5.393, 10.576], [3.567, 8.534, 13.653], [3.274, 0.082, 15.999], [6.233, 6.874, 10.814], [8.617, 0.509, 12.009], [9.806, 7.072, 13.11], [10.237, 4.978, 9.712], [6.342, 1.71, 7.622], [2.511, 9.424, 8.445], [1.383, 8.343, 5.935], [8.782, 9.508, 12.529], [2.467, 2.821, 7.382], [5.47, 8.047, 7.315], [5.261, 2.635, 6.806], [6.911, 3.145, 11.581], [9.355, 0.16, 6.572], [1.267, 4.969, 6.586], [10.402, 2.577, 6.496], [9.43, 6.233, 8.972], [3.481, 10.419, 5.787], [10.253, 1.352, 8.746], [1.656, 10.153, 9.603], [5.325, 6.498, 9.516], [2.72, 5.62, 6.265], [1.915, 5.086, 11.948], [9.191, 4.157, 10.656], [6.031, 1.969, 9.204], [5.33, 7.301, 12.085], [3.023, 2.189, 11.462], [7.583, 8.795, 5.986], [6.082, 9.27, 6.451], [6.178, 1.938, 10.804], [4.035, 7.087, 13.162], [8.922, 7.693, 9.516], [2.229, 6.995, 5.501], [10.388, 0.76, 11.335], [9.071, 9.065, 6.643], [2.196, 9.582, 5.216], [0.851, 9.237, 12.678], [1.453, 8.596, 7.541], [3.56, 4.339, 5.599], [7.429, 7.846, 10.185], [3.37, 10.364, 7.427], [9.986, 8.152, 10.669], [4.518, 7.212, 8.324], [3.714, 2.834, 6.286], [0.247, 1.024, 13.974], [8.647, 4.693, 13.155], [0.978, 0.33, 12.707], [7.969, 4.377, 11.713], [2.824, 3.712, 11.927], [0.815, 1.0, 9.873], [2.909, 6.303, 12.233], [3.457, 1.497, 5.356], [0.284, 9.815, 22.757], [3.788, 2.041, 22.965], [7.362, 8.726, 19.013], [0.163, 9.357, 15.783], [6.755, 1.255, 20.181], [7.287, 0.569, 24.346], [7.227, 3.489, 18.95], [7.283, 9.814, 22.759], [5.732, 2.993, 21.12], [5.151, 7.35, 16.946], [1.979, 0.472, 20.046], [5.535, 6.976, 24.777], [5.532, 2.861, 17.859], [3.786, 0.567, 24.344], [7.433, 9.784, 20.641], [7.297, 4.893, 20.542], [3.995, 5.659, 16.624], [2.035, 8.406, 23.241], [9.036, 3.159, 23.261], [9.034, 4.533, 24.73], [2.037, 1.719, 24.781], [0.396, 9.771, 20.546], [5.536, 8.406, 23.241], [8.888, 2.262, 19.421], [5.491, 7.397, 18.946], [0.874, 5.735, 16.864], [9.028, 7.338, 19.277], [3.617, 9.749, 20.562], [3.638, 4.956, 20.52], [7.284, 5.825, 24.356], [3.785, 5.826, 24.355], [5.591, 8.833, 21.068], [9.034, 6.974, 24.776], [5.534, 9.78, 24.708], [6.596, 1.39, 16.935], [2.033, 4.533, 24.73], [5.536, 3.157, 23.262], [9.226, 0.55, 20.422], [4.039, 5.982, 18.711], [2.042, 3.426, 21.06], [0.285, 5.825, 24.354], [2.042, 8.652, 21.167], [3.783, 4.565, 22.776], [0.286, 0.569, 24.344], [0.155, 3.177, 19.151], [4.08, 3.463, 19.208], [2.295, 4.451, 17.012], [0.284, 4.567, 22.775], [5.535, 4.534, 24.73], [7.286, 4.567, 22.775], [3.87, 1.511, 17.621], [0.286, 2.044, 22.966], [9.038, 9.778, 24.709], [2.034, 6.975, 24.775], [5.288, 4.16, 16.531], [3.785, 7.289, 22.96], [0.284, 7.288, 22.958], [9.036, 8.404, 23.242], [9.007, 8.552, 21.111], [8.892, 3.412, 21.116], [2.037, 3.158, 23.261], [9.036, 1.718, 24.783], [7.285, 7.288, 22.958], [7.287, 2.043, 22.967], [7.28, 6.226, 18.98], [5.85, 9.414, 15.131], [0.333, 4.754, 20.565], [5.538, 1.718, 24.784], [2.036, 9.78, 24.71], [1.906, 5.904, 20.502], [0.003, 8.706, 19.009], [3.78, 9.814, 22.756], [9.082, 5.93, 20.79], [10.124, 5.607, 15.296], [9.12, 7.977, 16.82], [5.975, 10.386, 14.501], [10.367, 5.885, 18.572], [9.676, 1.828, 14.133], [2.209, 2.36, 19.034], [4.141, 8.932, 18.908], [2.387, 1.025, 12.45], [8.105, 0.199, 15.812], [9.579, 2.635, 14.988], [8.663, 1.214, 17.707], [3.72, 8.542, 15.738], [6.028, 0.806, 13.808], [8.728, 1.651, 13.165], [2.272, 7.06, 16.44], [7.807, 0.902, 16.768], [1.743, 1.182, 17.184], [5.498, 5.813, 20.805], [4.601, 1.149, 20.619], [9.863, 8.728, 16.318], [2.932, 0.904, 16.899], [5.673, 1.793, 20.659]]}, "structure_after_r2SCAN": {"cell_angstrom": [10.5, 10.5, 30.0], "elements": "Si O O O O Si O Si O O O O O O O O Si O O O O Si Si O Si Si Si Si O O O O O O O O O Si O O O Si Si O O O Si O Si Si Si Si O O Si O O O O O O O Si Si O O Si Si O Si O O O O O O O Hf O O O O O O Hf Hf Hf Hf Hf Hf Hf O O Hf Hf Hf Hf Hf Hf Hf Hf Hf Hf O O O O O Hf O O O Hf O O Hf O O O O O O O O O O O O O Hf O O Hf O O O O O Hf O O O O O O O O C O C Lu O O O O O Lu O O O C O O O C C C", "tags": "00000110011001011111111110001000100000011011111001110100100101001111111022111212111212111222212111111221221221112122111222122212221122221112211211111111111111111111111", "positions_angstrom": [[9.438, 1.567, 7.352], [3.667, 6.087, 7.512], [10.252, 8.343, 5.732], [7.912, 2.169, 7.505], [0.241, 3.894, 8.633], [10.046, 8.47, 12.207], [4.289, 5.886, 14.141], [0.986, 3.529, 7.26], [6.335, 0.138, 7.267], [7.162, 5.661, 11.19], [4.622, 1.862, 11.241], [3.45, 8.221, 9.035], [4.907, 9.695, 5.375], [2.0, 2.118, 10.134], [9.073, 8.654, 8.231], [0.839, 4.944, 13.0], [9.966, 5.584, 13.595], [7.406, 0.81, 11.037], [1.057, 5.43, 10.493], [3.668, 8.398, 13.736], [3.095, 0.204, 15.29], [6.272, 6.9, 10.753], [8.694, 0.59, 11.962], [9.807, 7.124, 13.01], [10.228, 4.979, 9.694], [6.342, 1.71, 7.622], [2.511, 9.424, 8.445], [1.383, 8.343, 5.935], [8.853, 9.587, 12.468], [2.467, 2.821, 7.382], [5.47, 8.047, 7.315], [5.261, 2.635, 6.806], [6.882, 3.209, 11.546], [9.355, 0.16, 6.572], [1.267, 4.969, 6.586], [10.402, 2.577, 6.496], [9.43, 6.233, 8.972], [3.481, 10.419, 5.787], [10.253, 1.352, 8.746], [1.673, 10.177, 9.586], [5.368, 6.481, 9.462], [2.72, 5.62, 6.265], [1.949, 5.167, 11.843], [9.197, 4.128, 10.617], [6.022, 1.972, 9.186], [5.356, 7.356, 11.981], [3.054, 2.258, 11.407], [7.583, 8.795, 5.986], [6.082, 9.27, 6.451], [6.2, 1.97, 10.785], [4.066, 7.038, 13.031], [8.942, 7.7, 9.509], [2.229, 6.995, 5.501], [10.445, 0.806, 11.304], [9.071, 9.065, 6.643], [2.196, 9.582, 5.216], [0.93, 9.27, 12.596], [1.453, 8.596, 7.541], [3.56, 4.339, 5.599], [7.445, 7.892, 10.133], [3.37, 10.364, 7.427], [10.024, 8.197, 10.616], [4.518, 7.212, 8.324], [3.714, 2.834, 6.286], [0.262, 1.025, 13.927], [8.674, 4.73, 13.083], [1.051, 0.36, 12.698], [7.979, 4.397, 11.667], [2.857, 3.793, 11.826], [0.847, 1.033, 9.854], [2.896, 6.437, 12.007], [3.457, 1.497, 5.356], [0.243, 9.794, 22.161], [3.748, 2.02, 22.369], [7.321, 8.729, 18.478], [0.065, 9.062, 15.375], [6.674, 1.237, 19.516], [7.246, 0.548, 23.749], [7.25, 3.477, 18.377], [7.242, 9.794, 22.162], [5.712, 2.96, 20.539], [5.228, 7.248, 16.492], [1.943, 0.461, 19.353], [5.494, 6.955, 24.18], [5.552, 2.774, 17.338], [3.746, 0.546, 23.748], [7.416, 9.816, 20.061], [7.285, 4.857, 19.993], [4.082, 5.585, 16.151], [1.994, 8.385, 22.645], [8.995, 3.138, 22.665], [8.993, 4.512, 24.134], [1.996, 1.698, 24.185], [0.369, 9.784, 19.927], [5.495, 8.385, 22.645], [8.9, 2.28, 18.818], [5.508, 7.361, 18.522], [0.996, 5.714, 16.579], [8.978, 7.336, 18.773], [3.562, 9.743, 19.92], [3.625, 4.936, 19.991], [7.244, 5.804, 23.759], [3.744, 5.805, 23.759], [5.508, 8.794, 20.415], [8.994, 6.954, 24.18], [5.493, 9.759, 24.112], [6.635, 1.332, 16.369], [1.992, 4.512, 24.134], [5.496, 3.136, 22.666], [9.181, 0.553, 19.826], [4.003, 6.028, 18.27], [2.018, 3.404, 20.452], [0.244, 5.804, 23.758], [2.007, 8.665, 20.545], [3.743, 4.544, 22.18], [0.245, 0.548, 23.748], [0.131, 3.217, 18.555], [4.127, 3.457, 18.651], [2.351, 4.353, 16.665], [0.244, 4.546, 22.178], [5.494, 4.513, 24.133], [7.245, 4.546, 22.179], [3.824, 1.525, 16.952], [0.245, 2.023, 22.369], [8.997, 9.757, 24.113], [1.993, 6.954, 24.178], [5.387, 4.096, 16.054], [3.745, 7.268, 22.363], [0.244, 7.268, 22.361], [8.995, 8.383, 22.645], [8.978, 8.564, 20.525], [8.872, 3.383, 20.532], [1.996, 3.137, 22.665], [8.996, 1.697, 24.187], [7.244, 7.267, 22.362], [7.247, 2.022, 22.37], [7.256, 6.212, 18.442], [5.81, 9.518, 15.059], [0.308, 4.762, 20.028], [5.498, 1.697, 24.187], [1.996, 9.759, 24.113], [1.898, 5.892, 20.026], [-0.057, 8.706, 18.401], [3.74, 9.793, 22.16], [9.022, 5.925, 20.288], [10.119, 5.658, 15.166], [8.786, 7.932, 16.347], [5.923, 10.387, 14.291], [10.386, 5.918, 18.189], [9.749, 1.905, 14.053], [2.203, 2.447, 18.391], [4.081, 8.978, 18.19], [2.421, 1.105, 12.403], [8.178, 0.208, 15.216], [9.688, 2.729, 14.894], [8.694, 1.158, 17.15], [3.716, 8.686, 15.847], [5.965, 0.71, 13.478], [8.82, 1.784, 13.056], [2.373, 7.006, 16.092], [7.852, 0.871, 16.202], [1.662, 1.39, 16.512], [5.504, 5.802, 20.283], [4.542, 1.134, 20.052], [9.664, 8.547, 15.877], [2.826, 1.036, 16.207], [5.62, 1.77, 20.062]]}, "run_times": ["melt and quench of 2 cells with the learned potential PET-MAD, 64 runs (167 atoms): 2,391 to 5,762 s each on 4 vCPUs (AMD EPYC, Intel Xeon).", "r²SCAN relaxation, 122 runs (167 atoms): 195 to 1,183 s each on 16 vCPUs (AMD EPYC, Intel Xeon).", "HSE06 single point, 4 runs (167 atoms): 502 to 599 s each on 16 vCPUs (AMD EPYC).", "r²SCAN relaxation (167 atoms): 534 s on 16 vCPUs (AMD EPYC)."]}